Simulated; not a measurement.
{"formula": "Ba6PdAgAu2", "space_group": "R3", "property": "Mössbauer parameters", "of": {"nucleus": "197Au"}, "method": {"name": "r²SCAN", "program": "dft", "known_error": "Those of linear gold(I) were 11 to 38% too small, and those of square-planar gold(III) up to 1.9 mm/s off, most of all where the measured one is near zero."}, "notes": ["Spin–orbit coupling is left out, which can move the gradients at and beside Au. In our tests it moved some heavy elements' by next to nothing, and Bi's in Bi₂Se₃ by over half.", "The line was fitted to shifts from −1.47 to +2.45 mm/s, so one outside that range may be further off."], "structure": {"cell": {"a": 8.14, "c": 22.916}, "sites": [["Ba", "9b", 0.0038, 0.3287, 0], ["Ba", "9b", 0.0061, 0.6892, 0.8383], ["Pd", "3a", 0, 0, 0.9224], ["Ag", "3a", 0, 0, 0.4222], ["Au", "3a", 0, 0, 0.2516], ["Au", "3a", 0, 0, 0.7463]], "relaxed_in": "r²SCAN", "starting_structure": "a calculated one from the Alexandria database"}, "values": {"sites": {"Au1": {"isomer_shift_mm_per_s": null, "quadrupole_splitting_mm_per_s": -0.3, "Vzz_1e21_V_per_m2": -2.87, "asymmetry": 0, "Vzz_axis": "along c"}, "Au2": {"isomer_shift_mm_per_s": null, "quadrupole_splitting_mm_per_s": 0.22, "Vzz_1e21_V_per_m2": 2.04, "asymmetry": 0, "Vzz_axis": "along c"}}}, "ground_state": {"method": "r²SCAN", "program": "dft", "energy_above_hull_meV_per_atom": 35, "magnetic_order": "none"}, "notes_on_the_results": {"notes": ["The parameters are for atoms at rest. Velocities are for the γ ray of 77.3 keV. The splitting has the sign of eQVzz, for the ground level's tabulated quadrupole moment Q of +547 mb (Stone, IAEA, INDC(NDS)-0833, 2021). A site's number counts its element's sites in the structure's order.", "At Au1 the isomer shift comes out as +8.60 mm/s.", "At Au2 the isomer shift comes out as +8.62 mm/s.", "By Löwdin's projections in the DFT code, Au1's d orbitals hold 9.71 electrons, and dxy + dx²−y² − (dxz + dyz)/2 − dz² is 0.00, with z along the axis of Vzz; Au2's d orbitals hold 9.71 electrons, and dxy + dx²−y² − (dxz + dyz)/2 − dz² is 0.00, with z along the axis of Vzz. These counts move charge from anions to cations, so they compare only between sites with like neighbours, and to about 0.03 electron. A positive imbalance makes Vzz more positive, but uneven p orbitals, which aren't counted, often outweigh it.", "The isomer shift is against a source in Pt, from the density at the nucleus by a straight line that is fitted to the measured shifts of 12 sites. It misses those by nearly a fifth of their range, so the shift isn't given as a value."]}, "run_times": {"this_property": ["r²SCAN single point with electric field gradients (10 atoms, 10×10×10 k-mesh): 2.1 min on 16 vCPUs (Intel Xeon).", "r²SCAN single point with electric field gradients on a coarser k-mesh as a check (10 atoms, 448 k-points): 2.5 min on 4 vCPUs (Intel Xeon).", "r²SCAN single point (10 atoms, 6×6×6 k-mesh): 25 s on 16 vCPUs (AMD EPYC).", "Together these used 51 vCPU-minutes."]}}